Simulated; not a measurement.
{"series": "on bare Cu(111): HY dissociates at a bond to H", "what_changes": "the molecule HY", "about": "These values are gathered from the members' own records, and the series may have further members that aren't given here. A pair of members is compared in the methods that have both. The methods disagree on it if two put it in opposite orders, each by more than any stated margin, and it's otherwise too close to tell if one is within that margin. Signs are counted likewise. A percentage is null where the mean size is within the margin. Agreement between methods doesn't show that they're right.", "quantities": [{"quantity": "the barrier from the lowest earlier minimum on the surface to the saddle, in eV", "methods_and_checks": ["Plane-wave PAW DFT on slabs in the DFT code, with no zero-point terms. A learned potential proposed the structures, r²SCAN+rVV10 converged them, and any other method is a single point on those. This sort of step missed our check against measurements. Against 10 barriers from the gas to the dissociation of H₂, CH₄ and NH₃ on elemental metals, derived from experiments, r²SCAN+rVV10 was off by 0.34 eV on average (55% of their mean size), and too low in 9. Of 24 differences over 0.3 eV between those cases, r²SCAN+rVV10 had the right sign in 24, and was off by 0.26 eV (35%) on average. Most of the references are for a rigid face, where ours relaxes. That of H₂ on Ru is on the way in from the gas, where ours is a later saddle. No precursor was checked. RPBE has no dispersion term, so can put a state that dispersion binds, as it does a large adsorbed molecule, far too high. The methods' agreement is therefore also counted without it."], "members": [{"member": "EtSH", "r²SCAN+rVV10": 0.37, "rev-vdW-DF2": 0.44, "RPBE": 0.58}, {"member": "H₂", "r²SCAN+rVV10": 0.37, "rev-vdW-DF2": 0.56, "RPBE": 0.76}, {"member": "H₂O", "r²SCAN+rVV10": 1.19, "rev-vdW-DF2": 1.24, "RPBE": 1.44}, {"member": "NH₃", "r²SCAN+rVV10": 1.59, "rev-vdW-DF2": 1.61, "RPBE": 1.77}, {"member": "N₂H₄", "r²SCAN+rVV10": 1.25, "rev-vdW-DF2": 1.25, "RPBE": 1.33}, {"member": "aniline", "r²SCAN+rVV10": 1.25, "rev-vdW-DF2": 1.39, "RPBE": 1.79}], "agreement": {"margin": 0.03, "all methods but RPBE": {"on_each_member's_sign": {"agree": 6, "disagree": 0}, "on_each_pair's_order": {"agree": 12, "disagree": 0, "too_close_to_tell": 3}}, "all methods": {"on_each_member's_sign": {"agree": 6, "disagree": 0}, "on_each_pair's_order": {"agree": 11, "disagree": 1, "too_close_to_tell": 3}}, "rev-vdW-DF2 against r²SCAN+rVV10": {"on_each_member's_sign": {"agree": 6, "disagree": 0}, "on_each_pair's_order": {"agree": 12, "disagree": 0, "too_close_to_tell": 3}, "mean_difference": 0.0783, "mean_absolute_difference_as_percent_of_the_mean_size": 7.8, "mean_absolute_difference_in_changes_between_members_as_percent_of_their_mean_size": 15.1}, "RPBE against r²SCAN+rVV10": {"on_each_member's_sign": {"agree": 6, "disagree": 0}, "on_each_pair's_order": {"agree": 11, "disagree": 1, "too_close_to_tell": 3}, "mean_difference": 0.275, "mean_absolute_difference_as_percent_of_the_mean_size": 27.4, "mean_absolute_difference_in_changes_between_members_as_percent_of_their_mean_size": 33.8}}}, {"quantity": "the largest rise on the whole way from the reactants to the products, any desorption included, in eV", "methods_and_checks": ["Plane-wave PAW DFT on slabs in the DFT code, with no zero-point terms. A learned potential proposed the structures, r²SCAN+rVV10 converged them, and any other method is a single point on those. This sort of step missed our check against measurements. Against 10 barriers from the gas to the dissociation of H₂, CH₄ and NH₃ on elemental metals, derived from experiments, r²SCAN+rVV10 was off by 0.34 eV on average (55% of their mean size), and too low in 9. Of 24 differences over 0.3 eV between those cases, r²SCAN+rVV10 had the right sign in 24, and was off by 0.26 eV (35%) on average. Most of the references are for a rigid face, where ours relaxes. That of H₂ on Ru is on the way in from the gas, where ours is a later saddle. No precursor was checked. RPBE has no dispersion term, so can put a state that dispersion binds, as it does a large adsorbed molecule, far too high. The methods' agreement is therefore also counted without it."], "members": [{"member": "EtSH", "r²SCAN+rVV10": 0.37, "rev-vdW-DF2": 0.44, "RPBE": 0.64}, {"member": "H₂", "r²SCAN+rVV10": 0.37, "rev-vdW-DF2": 0.56, "RPBE": 0.79}, {"member": "H₂O", "r²SCAN+rVV10": 1.19, "rev-vdW-DF2": 1.24, "RPBE": 1.51}, {"member": "NH₃", "r²SCAN+rVV10": 1.59, "rev-vdW-DF2": 1.61, "RPBE": 1.77}, {"member": "N₂H₄", "r²SCAN+rVV10": 1.25, "rev-vdW-DF2": 1.25, "RPBE": 1.37}, {"member": "aniline", "r²SCAN+rVV10": 1.25, "rev-vdW-DF2": 1.39, "RPBE": 2.31}], "agreement": {"margin": 0.03, "all methods but RPBE": {"on_each_member's_sign": {"agree": 6, "disagree": 0}, "on_each_pair's_order": {"agree": 12, "disagree": 0, "too_close_to_tell": 3}}, "all methods": {"on_each_member's_sign": {"agree": 6, "disagree": 0}, "on_each_pair's_order": {"agree": 11, "disagree": 2, "too_close_to_tell": 2}}, "rev-vdW-DF2 against r²SCAN+rVV10": {"on_each_member's_sign": {"agree": 6, "disagree": 0}, "on_each_pair's_order": {"agree": 12, "disagree": 0, "too_close_to_tell": 3}, "mean_difference": 0.0783, "mean_absolute_difference_as_percent_of_the_mean_size": 7.8, "mean_absolute_difference_in_changes_between_members_as_percent_of_their_mean_size": 15.1}, "RPBE against r²SCAN+rVV10": {"on_each_member's_sign": {"agree": 6, "disagree": 0}, "on_each_pair's_order": {"agree": 11, "disagree": 2, "too_close_to_tell": 2}, "mean_difference": 0.395, "mean_absolute_difference_as_percent_of_the_mean_size": 39.4, "mean_absolute_difference_in_changes_between_members_as_percent_of_their_mean_size": 62.2}}}, {"quantity": "the saddle's energy from the gas, in eV", "methods_and_checks": ["Plane-wave PAW DFT on slabs in the DFT code, with no zero-point terms. A learned potential proposed the structures, r²SCAN+rVV10 converged them, and any other method is a single point on those. This sort of step missed our check against measurements. Against 10 barriers from the gas to the dissociation of H₂, CH₄ and NH₃ on elemental metals, derived from experiments, r²SCAN+rVV10 was off by 0.34 eV on average (55% of their mean size), and too low in 9. Of 24 differences over 0.3 eV between those cases, r²SCAN+rVV10 had the right sign in 24, and was off by 0.26 eV (35%) on average. Most of the references are for a rigid face, where ours relaxes. That of H₂ on Ru is on the way in from the gas, where ours is a later saddle. No precursor was checked. RPBE has no dispersion term, so can put a state that dispersion binds, as it does a large adsorbed molecule, far too high. The methods' agreement is therefore also counted without it."], "members": [{"member": "EtSH", "r²SCAN+rVV10": -0.55, "rev-vdW-DF2": -0.29, "RPBE": 0.64}, {"member": "H₂", "r²SCAN+rVV10": 0.33, "rev-vdW-DF2": 0.53, "RPBE": 0.79}, {"member": "H₂O", "r²SCAN+rVV10": 0.76, "rev-vdW-DF2": 0.95, "RPBE": 1.51}, {"member": "NH₃", "r²SCAN+rVV10": 0.78, "rev-vdW-DF2": 0.96, "RPBE": 1.58}, {"member": "N₂H₄", "r²SCAN+rVV10": 0.27, "rev-vdW-DF2": 0.5, "RPBE": 1.37}, {"member": "aniline", "r²SCAN+rVV10": 0.07, "rev-vdW-DF2": 0.54, "RPBE": 2.31}], "agreement": {"margin": 0.03, "all methods but RPBE": {"on_each_member's_sign": {"agree": 6, "disagree": 0}, "on_each_pair's_order": {"agree": 11, "disagree": 1, "too_close_to_tell": 3}}, "all methods": {"on_each_member's_sign": {"agree": 5, "disagree": 1}, "on_each_pair's_order": {"agree": 9, "disagree": 5, "too_close_to_tell": 1}}, "rev-vdW-DF2 against r²SCAN+rVV10": {"on_each_member's_sign": {"agree": 6, "disagree": 0}, "on_each_pair's_order": {"agree": 11, "disagree": 1, "too_close_to_tell": 3}, "mean_difference": 0.255, "mean_absolute_difference_as_percent_of_the_mean_size": 55.4, "mean_absolute_difference_in_changes_between_members_as_percent_of_their_mean_size": 19.2}, "RPBE against r²SCAN+rVV10": {"on_each_member's_sign": {"agree": 5, "disagree": 1}, "on_each_pair's_order": {"agree": 9, "disagree": 5, "too_close_to_tell": 1}, "mean_difference": 1.09, "mean_absolute_difference_as_percent_of_the_mean_size": 237.0, "mean_absolute_difference_in_changes_between_members_as_percent_of_their_mean_size": 119.8}}}, {"quantity": "the adsorption energy, in eV", "methods_and_checks": ["Plane-wave PAW DFT on slabs in the DFT code, with no zero-point terms. A learned potential proposed the structures, r²SCAN+rVV10 converged them, and any other method is a single point on those. This sort of step missed our check against measurements. Against 10 barriers from the gas to the dissociation of H₂, CH₄ and NH₃ on elemental metals, derived from experiments, r²SCAN+rVV10 was off by 0.34 eV on average (55% of their mean size), and too low in 9. Of 24 differences over 0.3 eV between those cases, r²SCAN+rVV10 had the right sign in 24, and was off by 0.26 eV (35%) on average. Most of the references are for a rigid face, where ours relaxes. That of H₂ on Ru is on the way in from the gas, where ours is a later saddle. No precursor was checked. RPBE has no dispersion term, so can put a state that dispersion binds, as it does a large adsorbed molecule, far too high. The methods' agreement is therefore also counted without it."], "members": [{"member": "EtSH", "r²SCAN+rVV10": -0.92, "rev-vdW-DF2": -0.73, "RPBE": 0.06}, {"member": "H₂", "r²SCAN+rVV10": -0.04, "rev-vdW-DF2": -0.03, "RPBE": 0.03}, {"member": "H₂O", "r²SCAN+rVV10": -0.43, "rev-vdW-DF2": -0.29, "RPBE": 0.07}, {"member": "NH₃", "r²SCAN+rVV10": -0.8, "rev-vdW-DF2": -0.66, "RPBE": -0.19}, {"member": "N₂H₄", "r²SCAN+rVV10": -0.98, "rev-vdW-DF2": -0.75, "RPBE": 0.04}, {"member": "aniline", "r²SCAN+rVV10": -1.18, "rev-vdW-DF2": -0.86, "RPBE": 0.53}], "agreement": {"margin": 0.03, "all methods but RPBE": {"on_each_member's_sign": {"agree": 5, "disagree": 0, "too_close_to_tell": 1}, "on_each_pair's_order": {"agree": 14, "disagree": 0, "too_close_to_tell": 1}}, "all methods": {"on_each_member's_sign": {"agree": 1, "disagree": 4, "too_close_to_tell": 1}, "on_each_pair's_order": {"agree": 2, "disagree": 8, "too_close_to_tell": 5}}, "rev-vdW-DF2 against r²SCAN+rVV10": {"on_each_member's_sign": {"agree": 5, "disagree": 0, "too_close_to_tell": 1}, "on_each_pair's_order": {"agree": 14, "disagree": 0, "too_close_to_tell": 1}, "mean_difference": 0.172, "mean_absolute_difference_as_percent_of_the_mean_size": 23.7, "mean_absolute_difference_in_changes_between_members_as_percent_of_their_mean_size": 25.0}, "RPBE against r²SCAN+rVV10": {"on_each_member's_sign": {"agree": 1, "disagree": 4, "too_close_to_tell": 1}, "on_each_pair's_order": {"agree": 2, "disagree": 8, "too_close_to_tell": 5}, "mean_difference": 0.815, "mean_absolute_difference_as_percent_of_the_mean_size": 112.4, "mean_absolute_difference_in_changes_between_members_as_percent_of_their_mean_size": 135.6}}}, {"quantity": "the reaction energy, in eV", "methods_and_checks": ["Plane-wave PAW DFT on slabs in the DFT code, with no zero-point terms. A learned potential proposed the structures, r²SCAN+rVV10 converged them, and any other method is a single point on those. This sort of step missed our check against measurements. Against 10 barriers from the gas to the dissociation of H₂, CH₄ and NH₃ on elemental metals, derived from experiments, r²SCAN+rVV10 was off by 0.34 eV on average (55% of their mean size), and too low in 9. Of 24 differences over 0.3 eV between those cases, r²SCAN+rVV10 had the right sign in 24, and was off by 0.26 eV (35%) on average. Most of the references are for a rigid face, where ours relaxes. That of H₂ on Ru is on the way in from the gas, where ours is a later saddle. No precursor was checked. RPBE has no dispersion term, so can put a state that dispersion binds, as it does a large adsorbed molecule, far too high. The methods' agreement is therefore also counted without it."], "members": [{"member": "EtSH", "r²SCAN+rVV10": -1.72, "rev-vdW-DF2": -1.28, "RPBE": -0.33}, {"member": "H₂", "r²SCAN+rVV10": -0.73, "rev-vdW-DF2": -0.42, "RPBE": -0.17}, {"member": "H₂O", "r²SCAN+rVV10": -0.64, "rev-vdW-DF2": -0.22, "RPBE": 0.43}, {"member": "NH₃", "r²SCAN+rVV10": -0.42, "rev-vdW-DF2": -0.07, "RPBE": 0.6}, {"member": "N₂H₄", "r²SCAN+rVV10": -1.05, "rev-vdW-DF2": -0.62, "RPBE": 0.37}, {"member": "aniline", "r²SCAN+rVV10": -0.79, "rev-vdW-DF2": -0.26, "RPBE": 1.31}], "agreement": {"margin": 0.03, "all methods but RPBE": {"on_each_member's_sign": {"agree": 6, "disagree": 0}, "on_each_pair's_order": {"agree": 14, "disagree": 1}}, "all methods": {"on_each_member's_sign": {"agree": 2, "disagree": 4}, "on_each_pair's_order": {"agree": 11, "disagree": 4}}, "rev-vdW-DF2 against r²SCAN+rVV10": {"on_each_member's_sign": {"agree": 6, "disagree": 0}, "on_each_pair's_order": {"agree": 14, "disagree": 1}, "mean_difference": 0.413, "mean_absolute_difference_as_percent_of_the_mean_size": 46.4, "mean_absolute_difference_in_changes_between_members_as_percent_of_their_mean_size": 17.7}, "RPBE against r²SCAN+rVV10": {"on_each_member's_sign": {"agree": 2, "disagree": 4}, "on_each_pair's_order": {"agree": 11, "disagree": 4}, "mean_difference": 1.26, "mean_absolute_difference_as_percent_of_the_mean_size": 141.3, "mean_absolute_difference_in_changes_between_members_as_percent_of_their_mean_size": 118.4}}}]}